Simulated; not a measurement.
{"formula": "TaPd6Te", "space_group": "P4/mmm", "property": "orbital make-up of the electronic states", "method": {"name": "r²SCAN, with Löwdin's projections of the states", "program": "our DFT code", "known_error": "In our tests on 61 crystals, our DFT code and VASP agreed within 0.05 eV on a centre and 1 point on a share nine times in ten, but another choice of orbitals often changes a share by 10 to 60% of itself, and typically moves a centre by 0.1 eV, or by 0.3 for an early metal's d and 0.7 for a metal's p."}, "notes": ["Our DFT code projects the states on free atoms' orbitals, made orthogonal by Löwdin's method, and our own script averages over energy, so counts and shares are approximate.", "A shell's centre is the mean energy of the middle 80% of its filled states, over all its element's atoms, and its marks are the means around their 10% and 90% points. Its count includes its share of the bonds, so a formally empty shell has one too.", "Energies are from the Fermi level, and states are counted down to −12 eV, or −17 for Ta 5d, Te 5s and Te 5p. A shell may have gaps between its marks, so its centre is a mean and needn't be a level. Weight in a distant band can pull a mark far out, and the centre too.", "Densities of states are of both spins, and are converged to about 5%, except beside narrow peaks and in dips. Those at the Fermi level are averaged over about 0.1 eV, so beside a steep edge they take in its tail.", "The rest of the states lies in shells that aren't named, such as most elements' outer s, or in no orbital, as between the atoms. Most metals' empty p shells aren't projected on, so their neighbours' counts and shares take in part of that weight.", "These states are calculated without spin–orbit coupling, which would split Ta 5d and Te 5p."], "values": {"filled_shells": {"Ta 5d": {"electrons_per_atom": 3.6, "centre_eV": -3.61, "lower_mark_eV": -5.7, "upper_mark_eV": -0.8}, "Pd 4d": {"electrons_per_atom": 9.3, "centre_eV": -3.15, "lower_mark_eV": -5.2, "upper_mark_eV": -1.2}, "Te 5s": {"electrons_per_atom": 1.8, "centre_eV": -12.16, "lower_mark_eV": -13.1, "upper_mark_eV": -4.7}, "Te 5p": {"electrons_per_atom": 4.1, "centre_eV": -4.39, "lower_mark_eV": -6.6, "upper_mark_eV": -0.4}}, "states_at_the_fermi_level_per_eV_per_atom": 0.46, "mean_states_per_eV_per_atom_in_ranges_from_the_fermi_level": {"−1.5 to 0 eV": 0.76, "−0.3 to 0 eV": 0.54, "0 to 0.3 eV": 0.38, "0 to 1.5 eV": 0.54}, "shares_at_the_fermi_level_percent": {"Pd 4d": 47, "Te 5p": 22, "Ta 5d": 15, "Te 5s": 1, "the rest": 15}, "states_at_the_fermi_level_per_eV_per_atom_of_its_element": {"Ta 5d": 0.55, "Pd 4d": 0.28, "Te 5s": 0.052, "Te 5p": 0.81}}, "structure": {"cell": {"a": 3.969, "c": 8.208}, "sites": [["Ta", "1a", 0, 0, 0], ["Pd", "1c", 0.5, 0.5, 0], ["Pd", "1d", 0.5, 0.5, 0.5], ["Pd", "4i", 0, 0.5, 0.2279], ["Te", "1b", 0, 0, 0.5]], "relaxed_in": "r²SCAN", "starting_structure": "a calculated one from the Alexandria database"}, "ground_state": {"method": "r²SCAN", "program": "our DFT code", "energy_above_hull_meV_per_atom": 47, "magnetic_order": "none"}, "notes_on_the_results": {"notes": ["Within 1.5 eV of the Fermi level the density of states, per eV and atom and averaged over about 0.1 eV, is highest (1.04) at −0.85 eV. Within 1.5 eV of the Fermi level it is lowest (0.31) at +0.55 eV."]}, "run_times": {"this_property": ["Our DFT code, r²SCAN single point with density of states (8 atoms, 405 k-points, 2,312-point k-mesh for the density of states): 24 s on 16 vCPUs (AMD EPYC)."]}}